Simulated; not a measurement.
{"formula": "VRhGa2", "space_group": "P4/mmm", "property": "optical response and colour of a metal", "method": {"name": "r²SCAN", "program": "dft", "known_error": "In our tests on 21 metals, its reflectance near 633 nm missed the measured one by 4 percentage points in the median, but by 19 to 28 in copper, TiN and AuAl₂, and in an earlier test by 38 in VN."}, "notes": ["The spectrum is that of independent particles, without local fields or spin–orbit coupling. The free electrons' damping isn't calculated, but taken as 0.1 eV. The transitions between bands are smeared by 0.1 eV, and their lifetimes, which would smooth peaks and dips, are left out.", "A reflectance is a flat surface's at normal incidence, and the colour is that of its mirror reflection in daylight. They and ε are means over polarisations. The film is free-standing and has that mean ε, and the sunlight is AM1.5G. The sphere is far smaller than the wavelength, and a value for a range is a mean over photon energy.", "These are the figures of the magnetic order that is given, and can change much with that order. The plasma energy and colour can be far off if the moments are false.", "The lowest plasmon is taken as the first energy at which ε₁ rises through zero with an ε₂ under 2, or under 5 if that zero is sharp. The strongest peak of energy loss can lie far higher. Over 8 eV ε₁ often grazes zero, so the plasmon can be many eV wide, and another zero could have counted. Its energy hasn't been tested against measurement."], "caution": "The crystal's structure or ground state is in some doubt; see the notes after the results.", "values": {"unscreened_plasma_energy_of_free_electrons_eV": 2.94, "polarisation_of_plasmon_and_onset": "none, as they are those of the mean ε", "lowest_plasmon_eV": 18.66, "interband_onset_eV": null, "reflectance_percent": {"450 nm": 51, "550 nm": 52, "633 nm": 55, "650 nm": 56}, "permittivity_at_633_nm": {"ε1": 0.07, "ε2": 21}, "interband_ε2": {"0.5 eV": 52, "0.75 eV": 30, "1 eV": 26, "1.25 eV": 23, "1.5 eV": 39, "2 eV": 20, "3 eV": 14, "5 eV": 8.9}, "colour_CIELAB": {"L*": 78, "a*": 0, "b*": 1, "C*": 1}, "sunlight_absorbed_by_an_opaque_piece_percent": 45, "daylight_through_a_10_nm_film_percent": 22, "width_of_hyperbolic_range_eV": 0.0, "absorption_of_a_small_sphere_in_water_um2_per_um3": {"400 to 700 nm": 14, "700 to 1350 nm": 3.8}, "mean_interband_ε2_from_800_to_2500_nm": 31}, "structure": {"cell": {"a": 2.957, "c": 6.46}, "sites": [["V", "1a", 0, 0, 0], ["Rh", "1b", 0, 0, 0.5], ["Ga", "2h", 0.5, 0.5, 0.2646]], "relaxed_in": "r²SCAN", "starting_structure": "a calculated one from the Alexandria database"}, "ground_state": {"method": "r²SCAN", "program": "dft", "energy_above_hull_meV_per_atom": 75, "magnetic_order": "antiferromagnetic"}, "notes_on_the_results": {"notes": ["The mean ε₁ first rises through zero at 0.73 eV, but with an ε₂ of 33 that is too damped to count as a plasmon. The lowest zero that is sharp, or has little loss, is the plasmon at 18.66 eV.", "Up to 8 eV, the mean ε₂ of the transitions between bands has a local peak of 40 at 1.5 eV. It is already over 1 at 0.3 eV, the lowest energy that is looked at, so no onset is given. A clear window, in which it stays under 1 just above the plasmon, is looked for only where the plasmon lies under 5 eV.", "At 633 nm, by axis, ε is 0.18 + 20i across c and −0.14 + 24i along c. Depending on the polarisation, it reflects 53% across c and 57% along c, a contrast of 3 points by the unrounded values.", "The absorption of a small sphere of it in water has no strong, clear peak between 0.5 and 5 eV, but rises to 57 μm² per μm³ by 5 eV. The sphere's plasmon needs ε₁ near −3.5 and a small ε₂.", "From 3.82 eV to 5.37 eV, ε₁ is negative for one polarisation and positive for another, and that is the widest of several such stretches. But to count as hyperbolic it has to be larger in size than ε₂ in both, and no such range is 0.05 eV wide. Within that stretch it comes nearest at 4.39 eV, where ε is 3.8 + 8.8i across c and −4.4 + 11i along c.", "The remaining notes are on the crystal's structure and ground state.", "Only some starts reach its moments, and DFT often gives such a metal moments that the real one lacks, so this one's may not be real."]}, "run_times": {"this_property": ["r²SCAN single point with independent-particle optics (8 atoms, 800 k-points, 400-point k-mesh for the optics, 113 bands, k·p interpolation between the k-points, spin-polarised): 1.9 min on 4 vCPUs (Intel Xeon)."]}}